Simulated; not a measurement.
{"formula": "Cs2Ce2ScS6", "space_group": "C2/m", "property": "orbital make-up of the electronic states", "method": {"name": "r²SCAN+rVV10, with Löwdin's projections of the states", "program": "our DFT code", "known_error": "In our tests on 61 crystals, our DFT code and VASP agreed within 0.05 eV on a centre and 1 point on a share nine times in ten, but another choice of orbitals often changes a share by 10 to 60% of itself, and typically moves a centre by 0.1 eV, or by 0.3 for an early metal's d and 0.7 for a metal's p."}, "notes": ["Our DFT code projects the states on free atoms' orbitals, made orthogonal by Löwdin's method, and our own script averages over energy, so counts and shares are approximate.", "A shell's centre is the mean energy of the middle 80% of its filled states, over all its element's atoms, and its marks are the means around their 10% and 90% points. Its count includes its share of the bonds, so a formally empty shell has one too.", "Energies are from the Fermi level, and states are counted down to −12 eV, or −17 for Cs 5p, Ce 5d, Sc 3d and S 3p. A shell may have gaps between its marks, so its centre is a mean and needn't be a level. Weight in a distant band can pull a mark far out, and the centre too.", "Densities of states are of both spins, and are converged to about 5%, except beside narrow peaks and in dips. Those at the Fermi level are averaged over about 0.1 eV, so beside a steep edge they take in its tail.", "The empty d shell of Cs isn't projected on, though those of Ca, Sr and Ba are. So the other atoms' figures take in part of that weight, and can read up to about a fifth higher than they would beside one of those three.", "Most metals' empty p shells aren't projected on, so their neighbours' counts and shares take in part of that weight.", "The d shells of Ce and Sc are wide enough to take in part of the neighbours' states, so their weight in the filled states and at the Fermi level can be too high.", "These states are calculated without spin–orbit coupling, which would split Ce 4f and Cs 5p.", "The remaining notes are on the crystal's structure and ground state.", "r²SCAN leaves the 4f electron of trivalent Ce at the Fermi level, which can make an insulator a metal. A partly filled 4f shell has several states in r²SCAN, and a calculation can end in one that is up to 0.1 eV per atom above the lowest.", "r²SCAN+rVV10 can give a metal moments that are too large, or that the real one lacks, and can choose the wrong order."], "caution": "The crystal's structure or ground state is in some doubt; see the notes after the results.", "structure": {"cell": {"a": 6.984, "b": 12.01, "c": 8.465, "beta": 106.11}, "sites": [["Cs", "4g", 0, 0.1684, 0], ["Ce", "4h", 0, 0.3336, 0.5], ["Sc", "2c", 0, 0, 0.5], ["S", "4i", 0.2547, 0, 0.324], ["S", "8j", 0.2186, 0.1588, 0.6771]], "relaxed_in": "r²SCAN+rVV10", "starting_structure": "a calculated one from the Alexandria database"}, "values": {"filled_shells": {"Cs 5p": {"electrons_per_atom": 6.0, "centre_eV": -8.87, "lower_mark_eV": -9.3, "upper_mark_eV": -8.6}, "Ce 5d": {"electrons_per_atom": 2.0, "centre_eV": null, "lower_mark_eV": null, "upper_mark_eV": -2.1}, "Ce 4f": {"electrons_per_atom": 1.1, "centre_eV": -0.92, "lower_mark_eV": -2.4, "upper_mark_eV": 0.0}, "Sc 3d": {"electrons_per_atom": 1.5, "centre_eV": null, "lower_mark_eV": null, "upper_mark_eV": -2.1}, "S 3p": {"electrons_per_atom": 4.8, "centre_eV": -2.48, "lower_mark_eV": -3.5, "upper_mark_eV": -1.6}}, "states_at_the_fermi_level_per_eV_per_atom": 0.94, "mean_states_per_eV_per_atom_in_ranges_from_the_fermi_level": {"−1.5 to 0 eV": 0.19, "−0.3 to 0 eV": 0.3, "0 to 0.3 eV": 0.3, "0 to 1.5 eV": 1.47}, "shares_at_the_fermi_level_percent": {"Ce 4f": 99}, "states_at_the_fermi_level_per_eV_per_atom_of_its_element": {"Ce 5d": 0.008, "Ce 4f": 5.11, "Sc 3d": 0.009, "S 3p": 0.005}}, "ground_state": {"method": "r²SCAN+rVV10", "program": "our DFT code", "energy_above_hull_meV_per_atom": 24, "magnetic_order": "ferromagnetic", "kind_of_order_is_decided_in_this_method": false}, "notes_on_the_results": {"notes": ["Part of Ce 5d lies far down, among the s bands, which pull its lower mark down to −12.3 eV, and can pull its centre too, which comes out at −4.09 eV, so neither is given as a value.", "Part of Sc 3d lies far down, among the s bands, which pull its lower mark down to −8.7 eV, and can pull its centre too, which comes out at −2.97 eV, so neither is given as a value.", "Within 1.5 eV of the Fermi level the density of states, per eV and atom and averaged over about 0.1 eV, is highest (5.49) at +1.20 eV. It stays above half of that from +1.07 to +1.33 eV. Unaveraged, it is under 0.002, as in a gap or a very light band, from about −1.27 to −0.07 eV.", "The remaining notes are on the crystal's structure and ground state.", "The magnetic order is undecided, since the lowest states are too close to rank with confidence.", "The ground state's Fermi level lies less than 0.1 eV above a gap of about 1.3 eV, with 1 electron between them for every 11 atoms, and less than 0.1 eV below a gap of about 0.6 eV, with 1 hole between them for every 11 atoms."]}, "run_times": {"this_property": ["Our DFT code, r²SCAN+rVV10 single point with density of states (11 atoms, 180 k-points, 968-point k-mesh for the density of states, spin-polarised): 1.7 min on 16 vCPUs (Intel Xeon)."]}}